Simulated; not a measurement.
{"formula": "Y5BiS4", "space_group": "C2/m", "property": "electric field gradients and quadrupole couplings", "method": {"name": "r²SCAN", "program": "dft", "known_error": "In our tests on 74 crystals, 83 quadrupole couplings of various elements lay typically 10% from the measured ones, and within 25% four times in five, though small ones can be far off."}, "notes": ["The gradients are for atoms at rest. Vzz is the tensor's principal value of largest size. A coupling is the size of eQVzz/h, for the isotope's tabulated quadrupole moment Q (Stone, IAEA, INDC(NDS)-0833, 2021, and for Bi arXiv:2503.19488). A site's number counts its element's sites in the structure's order. The gradients are calculated with harder PAW data than usual, which can change the gradients at elements other than Bi by about a tenth.", "Spin–orbit coupling is left out, which can move the gradients at and beside Bi. In our tests it moved some heavy elements' by next to nothing, and Bi's in Bi₂Se₃ by over half."], "caution": "Some of these results are doubtful; see the notes after them.", "values": {"sites": {"Y1": {"Vzz_1e21_V_per_m2": 0.62, "asymmetry": 0.49}, "Y2": {"Vzz_1e21_V_per_m2": -2.69, "asymmetry": 0.11}, "Y3": {"Vzz_1e21_V_per_m2": 4.61, "asymmetry": 0.03}, "Bi": {"Vzz_1e21_V_per_m2": -3.53, "asymmetry": 0.84, "Vzz_axis": "at 27° to its shortest bond (to Y)", "isotope": "209Bi", "quadrupole_coupling_size_MHz": 36.0, "highest_NQR_line_MHz": 5.64}, "S1": {"Vzz_1e21_V_per_m2": 1.74, "asymmetry": 0.6, "isotope": "33S", "quadrupole_coupling_size_MHz": 2.91, "highest_NQR_line_MHz": 1.54}, "S2": {"Vzz_1e21_V_per_m2": -1.28, "asymmetry": 0.01, "isotope": "33S", "quadrupole_coupling_size_MHz": 2.15, "highest_NQR_line_MHz": 1.07}}}, "structure": {"cell": {"a": 13.299, "b": 4.019, "c": 9.903, "beta": 119.24}, "sites": [["Y", "2a", 0, 0, 0], ["Y", "4i", 0.2093, 0, 0.8193], ["Y", "4i", 0.3913, 0, 0.6191], ["Bi", "2c", 0, 0, 0.5], ["S", "4i", 0.2044, 0, 0.2921], ["S", "4i", 0.4056, 0, 0.1023]], "relaxed_in": "r²SCAN", "starting_structure": "a calculated one from the Alexandria database"}, "ground_state": {"method": "r²SCAN", "program": "dft", "energy_above_hull_meV_per_atom": 68, "magnetic_order": "none"}, "notes_on_the_results": {"notes": ["At Bi, a coarser mesh of k-points changes the gradient by 12%.", "By Löwdin's projections, Bi's p orbital along the axis of Vzz holds 1.34 electrons, and the two across it 1.32 each on average. These counts move charge from anions to cations, so they compare only between sites with like neighbours, and to about 0.03 electron. In our tests an imbalance of under 0.2 electron followed the gradient poorly.", "At Y1, Y2, Y3, S1 and S2, a coarser mesh of k-points may change the gradient by up to a quarter, or by 0.04 × 10²¹ V/m² where it is small.", "Where the asymmetry is near 1, Vzz's sign and axis say little."]}, "run_times": {"this_property": ["r²SCAN single point with electric field gradients, 2 runs (10 atoms, 800 eV cutoff): 53 s (1,701 k-points) and 77 s (864 k-points) on 16 vCPUs.", "r²SCAN single point (10 atoms, 400 k-points): 8 s on 16 vCPUs (AMD EPYC).", "Together these used 37 vCPU-minutes."]}}